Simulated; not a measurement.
{"material": "amorphous Fe₆₁Y₂₁Si₁₈", "nominal_atomic_percent": {"Fe": 61.0, "Si": 18.0, "Y": 21.0}, "how_its_cells_were_made": "The learned potential PET-OMat-S 1.0 cooled 4 melts of about 100 atoms (starting temperature 1900 to 2000 K) at 21 to 22 K/ps, with its pressure corrected to DFT's, to 45% of their starting temperature, and then to 300 K in a few ps. VASP, in r²SCAN at one k-point, with collinear spin from a ferromagnetic start, then relaxed each glass's atoms and volume at 0 K. So fast a quench leaves more disorder than a real glass has, and the composition may really crystallise or unmix.", "cell": "Number 1 of 4. One cell's values scatter about the glass's.", "atoms_in_the_cell": {"Fe": 60, "Si": 18, "Y": 20}, "structure": {"method": "A learned potential's quench, relaxed in r²SCAN by VASP.", "cubic_cell_side_angstrom": 11.607, "positions_angstrom": {"Fe": [[5.05, 0.12, 5.01], [2.42, 7.56, 10.06], [0.13, 4.77, 4.46], [11.46, 4.1, 9.58], [2.42, 9.94, 10.44], [2.39, 0.98, 8.7], [0.5, 10.52, 5.0], [1.85, 6.12, 5.59], [8.16, 0.07, 9.35], [0.47, 11.02, 9.3], [4.4, 2.58, 8.74], [2.88, 10.25, 8.17], [1.3, 6.98, 2.78], [8.16, 2.52, 7.13], [9.76, 2.87, 10.87], [10.33, 5.87, 8.49], [0.25, 8.94, 10.57], [6.68, 0.32, 7.48], [9.8, 7.63, 10.16], [3.39, 10.1, 1.93], [9.97, 5.36, 11.12], [7.6, 4.22, 11.18], [2.92, 10.67, 5.88], [4.29, 8.37, 8.84], [1.22, 5.61, 8.07], [6.95, 5.07, 6.94], [3.85, 7.73, 2.32], [0.35, 7.74, 4.74], [7.96, 6.16, 9.82], [0.4, 1.82, 9.77], [9.32, 3.88, 1.35], [2.86, 2.42, 10.71], [10.22, 0.38, 10.56], [8.06, 8.3, 4.0], [2.42, 8.83, 4.13], [10.9, 5.63, 2.39], [1.78, 8.68, 0.95], [8.54, 2.21, 2.95], [5.72, 2.73, 6.73], [11.43, 7.18, 0.67], [5.25, 9.88, 7.12], [4.88, 9.2, 4.56], [3.31, 8.27, 6.54], [6.18, 4.36, 9.05], [9.43, 2.29, 5.11], [5.9, 7.06, 3.43], [6.5, 0.94, 3.09], [9.83, 6.61, 4.48], [7.37, 1.05, 5.23], [7.03, 10.14, 5.36], [7.38, 3.56, 4.91], [2.48, 5.06, 10.18], [3.59, 4.15, 0.49], [7.03, 2.19, 9.29], [0.57, 9.71, 2.81], [9.2, 4.77, 6.15], [4.08, 8.81, 11.57], [5.41, 4.97, 4.99], [8.8, 4.15, 8.85], [5.77, 7.57, 6.19]], "Si": [[4.34, 0.5, 7.35], [5.36, 3.0, 10.99], [3.9, 6.91, 4.68], [5.22, 2.58, 4.34], [1.01, 0.05, 7.01], [9.62, 1.88, 8.85], [7.54, 6.07, 4.79], [6.14, 6.8, 8.47], [2.36, 11.34, 3.64], [9.88, 9.84, 9.3], [11.19, 6.1, 6.38], [10.12, 9.09, 5.16], [10.47, 8.08, 2.8], [0.34, 6.46, 10.1], [2.06, 3.34, 8.63], [10.26, 1.48, 1.19], [9.46, 4.29, 3.71], [2.43, 6.33, 0.7]], "Y": [[0.68, 3.81, 0.69], [3.99, 1.52, 1.9], [0.16, 1.82, 3.61], [3.91, 5.36, 7.47], [11.38, 3.1, 6.95], [7.56, 1.17, 0.41], [9.79, 9.76, 0.58], [6.33, 4.12, 2.19], [5.18, 6.28, 11.21], [2.94, 4.63, 3.21], [8.29, 6.76, 1.38], [8.61, 7.72, 7.16], [2.79, 2.3, 5.82], [6.2, 9.7, 2.04], [9.22, 11.15, 3.42], [7.06, 9.11, 9.9], [4.79, 11.58, 10.22], [9.68, 11.39, 6.86], [0.51, 8.59, 7.64], [1.17, 0.15, 0.57]]}}, "density": {"method": "The volume that VASP's r²SCAN gave after the learned potential's quench.", "known_error": "Against 31 measured amorphous metals it was 3% high on average, and its root-mean-square error in a change was 9%.", "g_per_cm3": 5.98}}